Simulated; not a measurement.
{"formula": "NiInTiSe3", "space_group": "P2_1/m", "property": "magnetic moments under pressure", "method": {"name": "r²SCAN, from cells of slightly less and more volume with the shape and atoms relaxed, at 0 K", "program": "dft", "known_error": "In our tests of r²SCAN on three strongly magnetic metals, the net moment's fall with pressure was within 12% of the measured one in two of them, but three times too small in YFe₂, and in 29 crystals whose d ln m/d ln V was 1 or more, another meta-GGA found no magnetic order in half, and typically differed by a factor of two in the rest."}, "notes": ["The remaining notes are on the crystal's structure and ground state.", "Without a U, r²SCAN can turn an insulating sulfide or selenide with moments into a metal, as r²SCAN did GaV₄S₈ in our tests, though most such metals had no gap in HSE06 either."], "caution": "The crystal's structure or ground state is in some doubt; see the notes after the results.", "structure": {"cell": {"a": 8.387, "b": 3.663, "c": 9.202, "beta": 112.21}, "sites": [["Ni", "2e", 0.0857, 0.25, 0.0988], ["In", "2e", 0.2419, 0.25, 0.7425], ["Ti", "2e", 0.7027, 0.25, 0.6728], ["Se", "2e", 0.102, 0.25, 0.3605], ["Se", "2e", 0.5359, 0.25, 0.3613], ["Se", "2e", 0.7775, 0.25, 0.9632]], "relaxed_in": "r²SCAN", "starting_structure": "a calculated one from the Alexandria database"}, "values": {"log_moment_slope_with_log_volume": 5.86, "hydrostatic_bulk_modulus_GPa": 34.1}, "ground_state": {"method": "r²SCAN", "program": "dft", "energy_above_hull_meV_per_atom": 78, "magnetic_order": "antiferromagnetic", "kind_of_order_is_decided_in_this_method": false}, "notes_on_the_results": {"notes": ["With 2% less and more volume (steps of 0.02 in ln V), and the shape and atoms relaxed, in the same magnetic order, the pressure changes by +0.73 and −0.63 GPa, which is a bulk modulus of 34.1 GPa. Each 1% of volume changes a by 0.57%, b by 0.17% and c by 0.40%, and the angles too.", "The integral of the spin density's size, which is 0.08 μB per atom, changes by −11.01% when squeezed and by +12.42% when stretched, so d ln m/d ln V is 5.86.", "The remaining notes are on the crystal's structure and ground state.", "The magnetic order is undecided, since the lowest states are too close to rank with confidence. DFT often gives a metal weak moments that the real one lacks, so this one's may not be real."]}, "run_times": {"this_property": ["r²SCAN relaxation in a fixed cell, 9 runs (24 atoms, 198 k-points, spin-polarised): from 56 s to 5.6 min (both of those: 3 steps) on 16 vCPUs, summing to 30 min."]}}